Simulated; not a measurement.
{"formula": "Ba2MgB2S6", "space_group": "C2/m", "property": "band gap under pressure", "method": {"name": "r²SCAN, from cells of slightly less and more volume with the shape and atoms relaxed, at 0 K", "program": "dft", "known_error": "In our tests of r²SCAN on nine mostly stiff crystals without moments, the gap's dE/d ln V was on average 1.0 eV from the measured one and its dE/dP 7 meV per GPa, though a soft crystal's error per GPa can be many times that."}, "notes": ["The remaining notes are on the crystal's structure and ground state.", "The gap in r²SCAN is typically 20 to 30% too narrow, by our tests."], "caution": "Some of these results are doubtful; see the notes after them.", "values": {"gap_slope_with_pressure_meV_per_GPa": null, "gap_slope_with_log_volume_eV": null, "least_direct_gap_slope_with_log_volume_eV": 1.86, "hydrostatic_bulk_modulus_GPa": 41.3}, "structure": {"cell": {"a": 11.452, "b": 6.45, "c": 7.671, "beta": 118.28}, "sites": [["Ba", "4i", 0.2078, 0, 0.7048], ["Mg", "2a", 0, 0, 0], ["B", "4i", 0.4462, 0, 0.2342], ["S", "4i", 0.272, 0, 0.1652], ["S", "8j", 0.0383, 0.2572, 0.2775]], "relaxed_in": "r²SCAN", "starting_structure": "a calculated one from the Alexandria database"}, "ground_state": {"method": "r²SCAN", "program": "dft", "energy_above_hull_meV_per_atom": 38, "band_gap_eV": 2.16, "magnetic_order": "none"}, "notes_on_the_results": {"notes": ["With 2% less and more volume (steps of 0.02 in ln V), and the shape and atoms relaxed, the pressure changes by +0.87 and −0.78 GPa, which is a bulk modulus of 41.3 GPa. Each 1% of volume changes a by 0.27%, b by 0.14% and c by 0.49%, and the angles too.", "The r²SCAN gap changes by −40 meV when squeezed and by +31 meV when stretched. Those make no single slope, as the top of the valence bands moves to another k-point when squeezed. The squeezed side alone gives a dE/d ln V of 2.01 eV and the stretched side 1.55, and neither counts as a result.", "The least direct gap changes by −40 meV when squeezed and by +34 meV when stretched, so its dE/d ln V is 1.86 eV and its dE/dP is −45.1 meV per GPa."]}, "run_times": {"this_property": ["r²SCAN relaxation in a fixed cell, 7 runs (11 atoms, 180 k-points): from 11 s to 20 s (both of those: 5 steps) on 16 vCPUs (AMD EPYC), summing to 90 s.", "r²SCAN single point with band energies, 3 runs (11 atoms, 36 k-points): from 9 s to 14 s (both of those: bands at 56 k-points) on 4 vCPUs (AMD EPYC), summing to 33 s.", "Together these used 26 vCPU-minutes."]}}